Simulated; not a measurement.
{"property": "core-level binding energies and their shifts (XPS)", "surface": "bare monoclinic HfO₂(001)", "species": "O (oxygen atom), adsorbed whole. It is bonded to 2 Hf and 1 O of the surface.", "structure_from": "r²SCAN+rVV10 in our DFT code relaxed it, after a search with a learned potential. It's the lowest structure found in which the adsorbate stays whole, and its reactions, which may lead lower, weren't searched for. In that functional it lies at -3.00 eV from the clean slab and the free adsorbate.", "series": ["Core levels after adsorption of single atoms on bare monoclinic HfO₂(001), changing the element", "Core levels after adsorption of OHx on bare monoclinic HfO₂(001), changing the number of H", "Core levels after adsorption of O on bare HfO₂, changing its form and face", "Core levels after adsorption of O on monoclinic HfO₂(001), changing how the surface is ended"], "slab": "The slab was cut from the bulk crystal, with 4 trilayers, of which the lowest is held. Its back is bare and relaxed. Here its cell has 65 O and 32 Hf in all, on 1.06 nm², which makes 0.95 of the added species per nm². The clean face is metastable, as a rearranged form of a slab of 96 atoms lies about 0.4 eV lower in r²SCAN+rVV10.", "definition": "A binding energy is the energy that takes one electron out of that atom's core shell, with the other electrons relaxed and the nuclei held, as in the main line of an X-ray photoelectron spectrum (XPS). It counts from the clean face's vacuum level, with the substrate's own lines held where they are on the clean face, as spectra are aligned in practice. A measured spectrum counts from the sample's Fermi level, and so lies several eV lower, so it's the distances between the lines here, the substrate's included, that compare with one. A shift is this line less the other, so that a positive one is a higher binding energy. Its initial-state part is the change in the depth of the shell's Kohn–Sham level without a hole, and its final-state part is the rest, which is negative where the hole is better screened. Satellites, multiplets and vibrations are left out.", "method": "Plane-wave PAW DFT in VASP 6.6.1, in r²SCAN, HSE06 and PBEsol, all on that one structure, with a cutoff of 450 eV, real-space projectors, Gaussian smearing of 0.05 eV, the Γ point, and the Coulomb kernel cut off across the vacuum. The PAW files are O and Hf_sv_GW. Each energy is the difference of two self-consistent total energies, with and without the hole (ΔSCF). The hole is spherical and has no spin, and the rest of the core is frozen. The runs have no spin. The electron leaves the slab. Our own classical correction turns the thin slab, with a hole in every cell, into a thick solid with one hole. It treats the hole as a charge in a layered dielectric (after Komsa and Pasquarello, Phys. Rev. Lett. 110, 095505, 2013), whose permittivity is the slab's own answer to a field in r²SCAN. With a hole the bands' fillings are held, with few or no empty bands, so VASP's warnings of too few bands and of their order are expected. The energy is minimised until a step gains under 3 meV, or for at most 16 steps (twice, if those still gain over 30), in PBEsol from the ground state's orbitals, and then in each other functional from the last one's. That aims at the state which grows out of the ground state, though where the hole pulls an empty level down, electrons can drift into it. Charges are Bader's, from critic2, and count the hole's own. They're only a rough guide to a shift, since a hole makes its atom's basin swell, and the border between two atoms of one element moves easily. So a species' gain of Bader electrons overstates what the hole draws from the slab, most of all where its atom is bonded to the surface. A bond here is a distance within about 0.4 Å of the sum of two covalent radii.", "scale": "The calculation gives only differences, so each functional is made to match one measured line of each element, which no shift depends on: O 1s at 539.9 eV in H2O gas (as given by Ozaki et al., 2016); Hf 4f7/2 at 14.2 eV from the Fermi level in hafnium (as given by the X-Ray Data Booklet), with HSE06 made to match r²SCAN on HfCl4 gas instead. ", "known_errors": "Our lab check was on OH, water and small molecules on oxides, half of them on TiO₂. r²SCAN missed 14 measured shifts between two lines of one element in one sample by 0.30 eV on average, or 11% of their mean size (HSE06 by 0.31 eV and PBEsol by 0.29 eV), and by 1.1 at most, and had the right sign in 14 of the 14 of 0.2 eV or more. It missed 4 distances between lines of unlike elements by 0.34 eV on average, or 0.16% (HSE06 by 0.26 eV and PBEsol by 0.53 eV), and by 0.5 at most. That met our own marks. It had no case like this one, with such a species on this sort of substrate, so these values' errors may be larger. A transition metal's own line in a compound is less sure: r²SCAN missed 6 measured shifts of Ti, Cr, Fe and Co between gases by 0.45 eV on average, or 18% (HSE06 by 0.30 eV). The scale of Hf is set in a metallic crystal, and carries over to other materials less well. On such scales r²SCAN's binding energies of gases were off from measurements by -0.1 to +0.1 eV for Sn, -1.2 to -0.3 eV for Ti, -1.1 to -0.3 eV for Cr, +0.3 to +0.4 eV for Fe and +0.2 to +0.9 eV for Co (at most 0.3%), and no other element was tested. A distance between such a line and another element's has that error too, and shifts between like compounds should be surer. On the molecules by which we chose the PAW files, r²SCAN's shifts differed on average from those of all-electron PySCF, whose whole core relaxes, by 0.03 eV for O (2%; 8 molecules; 0.05 eV in the final-state part alone) and 0.04 eV for Hf (2%; 3 molecules; 0.25 eV in the final-state part alone). In tests on a few insulators and semiconductors, a line moved by 0.03 eV on average and 0.16 at most with the holes twice as far apart, at the same coverage (21 holes, in PBEsol); by 0.03 eV on average and 0.10 at most with a thicker slab (9 holes, in PBEsol); by 0.01 eV on average and 0.08 at most with a finer k-mesh (15 holes, in PBEsol); by 0.03 eV on average and 0.13 at most with a cutoff of 600 eV and exact projectors (9 holes, in r²SCAN). Between our thin slabs of one compound, the distance of the substrate's own lines from each other varies by up to about 0.4 eV (0.7 in SrTiO₃). No shift of a surface species from a free molecule was checked against measurements, and such a one also has the error of the face's vacuum level. The lines are for this coverage, and include the field of the species in the other cells. In three PBEsol tests outside metals, a quarter of the coverage moved a line by 0.14 to 0.37 eV, or 14 to 27% of the species' change to the vacuum level. A line also depends on its structure: bonds 0.02 Å shorter moved one molecule's Hf 4f by 0.22 eV.", "substrate": {"about": "Its own lines are of a hole on one atom near the clean slab's middle, which is only 5 Å under its outermost atoms, moved by their initial-state shifts to the mean of that element's atoms there.", "binding_energy_eV": {"Hf 4f7/2": {"r²SCAN": 22.11, "HSE06": 22.1, "PBEsol": 21.76}, "O 1s": {"r²SCAN": 536.05, "HSE06": 536.04, "PBEsol": 536.18}}, "standard_deviation_of_those_atoms'_levels_in_r²SCAN_eV": {"Hf": 0.02, "O": 0.19}, "electronic_permittivity_in_the_slab's_middle_in_r²SCAN": 4.2, "change_of_the_vacuum_level_from_the_clean_face's_in_r²SCAN_eV": 0.11}, "lines": [{"line": "O 1s", "atom": "O1", "which_is": "O, bonded to O and 2 Hf of the surface", "atoms_like_it_with_itself": 1, "bond_lengths_ang": {"surface O": [1.49], "surface Hf": [2.09, 2.31]}, "height_over_the_clean_face's_outermost_heavy_atom_ang": 0.1, "doubt": "Its energy was slow to settle, probably as electrons drifted into a level that the hole pulls down. So every functional's value may include some or all of that transfer, and a measured line may be split, or lie higher. ", "binding_energy_eV": {"r²SCAN": 537.83, "HSE06": 537.92, "PBEsol": 537.91}, "shifts": [{"from": "the substrate's own line", "eV": {"r²SCAN": 1.78, "HSE06": 1.87, "PBEsol": 1.72}, "initial-state_part_in_r²SCAN_eV": 1.47, "final-state_part_in_r²SCAN_eV": 0.31}, {"from": "free H2O's O bonded to 2 H", "eV": {"r²SCAN": -2.07, "HSE06": -1.98, "PBEsol": -1.99}, "initial-state_part_in_r²SCAN_eV": 1.9, "final-state_part_in_r²SCAN_eV": -3.97}], "in_r²SCAN": {"bader_charge_without_and_with_the_hole_e": [-0.68, -0.39], "species'_gain_of_bader_electrons_with_the_hole": 0.71, "correction_for_the_hole's_images_already_included_eV": 2.89}}, {"line": "Hf 4f7/2", "atom": "Hf2", "which_is": "surface Hf bonded to 6 O, and to O of the species", "atoms_like_it_with_itself": 1, "bond_lengths_ang": {"O": [2.03, 2.04, 2.14, 2.23, 2.23, 2.25], "species O": [2.09]}, "height_over_the_clean_face's_outermost_heavy_atom_ang": -1.2, "binding_energy_eV": {"r²SCAN": 22.09, "HSE06": 22.08, "PBEsol": 21.74}, "shifts": [{"from": "the substrate's own line", "eV": {"r²SCAN": -0.02, "HSE06": -0.02, "PBEsol": -0.02}, "initial-state_part_in_r²SCAN_eV": -0.21, "final-state_part_in_r²SCAN_eV": 0.19}], "in_r²SCAN": {"bader_charge_without_and_with_the_hole_e": [2.63, 2.77], "correction_for_the_hole's_images_already_included_eV": 2.8}}, {"line": "O 1s", "atom": "O3", "which_is": "surface O bonded to 2 Hf, and to O of the species", "atoms_like_it_with_itself": 1, "bond_lengths_ang": {"Hf": [2.23, 2.24], "species O": [1.49]}, "height_over_the_clean_face's_outermost_heavy_atom_ang": -0.3, "doubt": "Its energy was slow to settle, probably as electrons drifted into a level that the hole pulls down. So every functional's value may include some or all of that transfer, and a measured line may be split, or lie higher. ", "binding_energy_eV": {"r²SCAN": 537.84, "HSE06": 537.92, "PBEsol": 537.91}, "shifts": [{"from": "the substrate's own line", "eV": {"r²SCAN": 1.79, "HSE06": 1.88, "PBEsol": 1.73}, "initial-state_part_in_r²SCAN_eV": 1.53, "final-state_part_in_r²SCAN_eV": 0.26}], "in_r²SCAN": {"bader_charge_without_and_with_the_hole_e": [-0.72, -0.41], "correction_for_the_hole's_images_already_included_eV": 2.88}}, {"line": "Hf 4f7/2", "atom": "Hf4", "which_is": "surface Hf bonded to 5 O, and to O of the species", "atoms_like_it_with_itself": 1, "bond_lengths_ang": {"O": [2.02, 2.03, 2.1, 2.14, 2.19], "species O": [2.31]}, "height_over_the_clean_face's_outermost_heavy_atom_ang": -0.8, "binding_energy_eV": {"r²SCAN": 22.24, "HSE06": 22.25, "PBEsol": 21.89}, "shifts": [{"from": "the substrate's own line", "eV": {"r²SCAN": 0.12, "HSE06": 0.15, "PBEsol": 0.13}, "initial-state_part_in_r²SCAN_eV": -0.02, "final-state_part_in_r²SCAN_eV": 0.14}], "in_r²SCAN": {"bader_charge_without_and_with_the_hole_e": [2.64, 2.76], "correction_for_the_hole's_images_already_included_eV": 2.81}}], "agreement_of_the_functionals": {"shifts_whose_sign_they_agree_on": 4, "shifts_whose_sign_they_disagree_on": 0, "other_shifts_within_0.1_eV_of_zero_in_one_or_more": 1, "their_mean_span": "0.08 eV, or 7% of the shifts' mean size"}, "clean_face's_top_atoms'_binding_energies_in_r²SCAN_eV": ["O bonded to 2 Hf, 0.3 Å deep: 535.15", "Hf bonded to 5 O, 0.9 Å deep: 22.14", "Hf bonded to 6 O, 1.1 Å deep: 21.97", "O bonded to 3 Hf, 1.7 Å deep: 536.33", "O bonded to 4 Hf, 2.0 Å deep: 536.36", "O bonded to 4 Hf, 2.6 Å deep: 536.13"], "structure": {"about": "In Å, with z along the outward normal. The atoms with lines are numbered, and the rest of the species and the slab's nearest atoms follow.", "cell_ang": [[10.179, 0.0, 0.0], [0.0, 10.368, 0.0], [0.0, 0.0, 21.0]], "atoms": ["O1 0.00 0.00 0.00", "Hf2 -0.13 -1.66 -1.26", "O3 -1.45 -0.11 -0.34", "Hf4 1.79 1.14 -0.92", "O 0.78 2.69 -0.09", "O 3.18 2.40 -1.70", "O 0.87 -2.99 -0.11", "O -1.83 -2.71 -1.67", "O 3.38 -0.11 -0.36", "O 1.32 -0.45 -2.28", "O 0.83 2.08 -2.66", "O 0.88 -3.02 -2.71", "Hf -3.13 1.23 -0.99", "O -1.11 -0.69 -3.04", "O -3.89 -0.38 -1.97", "O -1.84 2.49 -1.71", "Hf 2.33 3.22 -3.52", "Hf 2.14 -4.15 -1.02", "Hf -2.68 -1.91 -3.52", "Hf 2.39 -1.90 -3.60", "Hf 0.11 0.62 -3.93", "Hf -0.44 3.83 -1.16"]}, "run_times": ["the ground state of a slab in VASP, in PBEsol and then r²SCAN and then HSE06, with its answer to a field (97 atoms): 1,600 s on 16 vCPUs (AMD EPYC).", "a core hole of a slab in VASP, in PBEsol and then r²SCAN and then HSE06, 4 runs (97 atoms): 943 to 1,663 s each on 16 vCPUs (AMD EPYC, Intel Xeon)."]}